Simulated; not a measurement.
{"what": "Decomposition of CH3CH2NHCH3 in the gas", "formula": "C3H9N", "about": "The first step by which one uncharged molecule falls into two, in the gas, which competes with atomic layer deposition. Routes of several steps, chains of radicals, reactions between molecules and those on surfaces weren't searched, and any of them can be far faster. The molecule is a precursor, a co-reactant or a possible by-product of a cycle that deposits a conductor, and may never have been made. Formulas show which atoms are joined, and no multiple bonds.", "method": {"program": "The DFT code, in Gaussian basis sets, with all electrons and scalar relativity (X2C), but for the values that are marked as in plane waves.", "search": "The learned potential OrbMol-v2 searched each species' shapes, conformers and spins. It also ranked the breaking of every bond outside a ring, and the usual eliminations, in which an atom or group moves through a ring of up to six to another that then leaves. It sought the saddles of up to six with low products. DFT followed the loss of each ligand from a metal, and what the potential found likeliest of the rest. Retro-ene steps, those that break two bonds of a ring, and most within one alkyl group weren't searched.", "structures": "The lowest few forms of each low spin, and the saddles, were relaxed in PBE0-D3(BJ), which also gave the harmonic vibrations. That used x2c-TZVPPall on C and H, and the energies' basis on other atoms.", "energies": "Single points on those structures, each with a search for lower electronic states, in x2c-TZVPPall (quadruple zeta from K on) with added diffuse functions, and with no counterpoise correction. Open shells are unrestricted, and so is a singlet where that lowers it. Each species has the spin that is lowest in ωB97M-V, which is the main method, and a saddle has the molecule's. ωB97M(2) is a double hybrid, which can fail badly for a partly filled d shell.", "CCSD(T)": "On restricted Hartree–Fock orbitals, in x2c-TZVPPall, plus MP2's change on going to x2c-QZVPPall with added diffuse functions. Hf to Hg instead have cc-pwCVTZ-PP and cc-pwCVQZ-PP, with core potentials. The valence is correlated, with any shells just under it. It isn't extrapolated to a complete basis.", "plane_waves": "Four functionals that are used on metals' surfaces are shown for comparison, and enter no rate. They are PAW single points on the same structures and spins, with 10 Å or more between periodic images, and cutoffs centred on 510 or 570 eV. RPBE has no dispersion, and optB88-vdW is close kin to rev-vdW-DF2, so their agreement shows little.", "thermal_terms": "An ideal gas of rigid rotors with unscaled harmonic vibrations, in one conformer. The entropy of modes under about 100 cm⁻¹ is damped by Grimme's formula. All the methods share these terms, and the spin–orbit shift.", "charges_and_bond_orders": "Intrinsic charges come from the DFT code's own form of intrinsic atomic orbitals, and bond orders are Wiberg–Mayer indices in similar orbitals.", "rates": "A channel with a saddle has transition-state theory's rate, with no tunnelling. One without is a rough ceiling, as no path was calculated: the equilibrium constant, times the rate at which its products would rejoin at every collision of hard spheres 5 Å across. That ceiling and kT/h cap every channel. A barrier to rejoining, a change of spin or the need to line up can make the real rate lower by powers of ten. Each is then slowed to 100 Pa of N2 by Lindemann and Hinshelwood's formula, with strong collisions and harmonic states. They're forward rates alone, and an error of 10 kJ/mol changes one 8-fold at 300 °C. The shared entropies' error can be tenfold too, and isn't in the spread."}, "check_against_measurements": "On 36 measured main-group bond enthalpies (nearly all to H, halogens or alkyls, and none of them to Ga or In), ωB97M-V is off by a mean of 10 kJ/mol (3.1%), and passes the marks that were set beforehand. A check on 9 measured activation energies (of β-hydride elimination from alkyls of B, Al and Ga, and of the decay of SiH4, Si2H6 and GeH4) missed its marks, as only 5 gave a saddle in PBE0. With ωB97M-V added for such saddles, 9 of the same cases give one, and ωB97M-V is off by a mean of 10 kJ/mol (6.3%), and most on Si2H6, whose saddle lies under its products. Its changes between like molecules are 83% off, and too few are clear for a verdict. Against 5 measured rates of silanes' and aluminium alkyls' eliminations at high pressure, the rates were off by a mean factor of 18.1 in ωB97M-V, 19.8 in PBE0-D3(BJ) and 86.0 in r²SCAN-D4. As free-energy barriers, in ωB97M-V, 8 differences between them of over 0.2 eV (0.68 on average) were 29% off, and 100% had the right sign. So ωB97M-V missed our pass mark (tenfold, with differences under 50% off and 85% right in sign). No transition metal's rate was checked, nor the slowing at low pressure.", "searched": {"starts_of_the_molecule": 24, "channels_ranked_by_the_learned_potential": 10, "saddles_sought": 3, "saddles_that_it_found": 3}, "channels": [{"reaction": "CH3CH2NHCH3 → CH3NHCH2 + CH3", "how": "a covalent bond breaks", "products_less_the_molecule": {"enthalpy_at_298_K_kJ_per_mol": {"ωB97M-V": 341.2, "PBE0-D3(BJ)": 331.3, "r²SCAN-D4": 308.1, "ωB97M(2)": 347.2, "CCSD(T)": 341.5}, "agreement": "They agree on its sign, and span 39 kJ/mol, or 11% of ωB97M-V's.", "the_same_in_plane_waves": {"rev-vdW-DF2": 328.9, "r²SCAN+rVV10": 309.8, "optB88-vdW": 321.8, "RPBE": 298.7}, "PBE0-D3(BJ)_entropy_at_298_K_and_1_bar_J_per_mol_K": 170}, "ceiling_on_the_forward_rate_at_300_°C": {"log10_per_s_in_100_Pa_of_N2": {"ωB97M-V": -12.0, "PBE0-D3(BJ)": -11.1, "r²SCAN-D4": -9.0, "ωB97M(2)": -12.6, "CCSD(T)": -12.1}, "in_ωB97M-V": {"at_high_pressure": {"log10_per_s": -12.0, "Arrhenius_energy_kJ_per_mol": 343, "log10_of_the_prefactor_per_s": 19.3}, "log10_of_the_share_of_10_Pa_of_this_reactant_that_this_step_alone_would_split_at_equilibrium": -9.0}}}, {"reaction": "CH3CH2NHCH3 → CH3CH2NH + CH3", "how": "a covalent bond breaks", "products_less_the_molecule": {"enthalpy_at_298_K_kJ_per_mol": {"ωB97M-V": 339.3, "PBE0-D3(BJ)": 329.9, "r²SCAN-D4": 303.3, "ωB97M(2)": 344.8, "CCSD(T)": 336.5}, "agreement": "They agree on its sign, and span 41 kJ/mol, or 12% of ωB97M-V's.", "the_same_in_plane_waves": {"rev-vdW-DF2": 336.1, "r²SCAN+rVV10": 305.5, "optB88-vdW": 326.4, "RPBE": 297.2}, "PBE0-D3(BJ)_entropy_at_298_K_and_1_bar_J_per_mol_K": 162}, "ceiling_on_the_forward_rate_at_300_°C": {"log10_per_s_in_100_Pa_of_N2": {"ωB97M-V": -12.3, "PBE0-D3(BJ)": -11.4, "r²SCAN-D4": -9.0, "ωB97M(2)": -12.8, "CCSD(T)": -12.0}, "in_ωB97M-V": {"at_high_pressure": {"log10_per_s": -12.3, "Arrhenius_energy_kJ_per_mol": 341, "log10_of_the_prefactor_per_s": 18.8}, "log10_of_the_share_of_10_Pa_of_this_reactant_that_this_step_alone_would_split_at_equilibrium": -9.1}}}, {"reaction": "CH3CH2NHCH3 → CH3NH2 + C2H4", "how": "H moves from C to N through a ring of 4 atoms, and the bond between that N and C breaks", "products_less_the_molecule": {"enthalpy_at_298_K_kJ_per_mol": {"ωB97M-V": 80.1, "PBE0-D3(BJ)": 93.7, "r²SCAN-D4": 85.8, "ωB97M(2)": 82.1, "CCSD(T)": 76.1}, "agreement": "They agree on its sign, and span 18 kJ/mol, or 22% of ωB97M-V's.", "the_same_in_plane_waves": {"rev-vdW-DF2": 81.6, "r²SCAN+rVV10": 88.8, "optB88-vdW": 77.6, "RPBE": 55.5}, "PBE0-D3(BJ)_entropy_at_298_K_and_1_bar_J_per_mol_K": 151}, "saddle": {"notes": "It's the lowest of 16 tries with the learned potential, refined in PBE0-D3(BJ). Only the potential's own saddle, which lies close by, was followed downhill to both sides.", "over_the_molecule": {"enthalpy_at_298_K_kJ_per_mol": {"ωB97M-V": 273.5, "PBE0-D3(BJ)": 268.3, "r²SCAN-D4": 265.2, "ωB97M(2)": 276.5, "CCSD(T)": 275.8}, "agreement": "They agree on its sign, and span 11 kJ/mol, or 4% of ωB97M-V's.", "the_same_in_plane_waves": {"rev-vdW-DF2": 249.7, "r²SCAN+rVV10": 264.5, "optB88-vdW": 255.7, "RPBE": 253.6}, "PBE0-D3(BJ)_entropy_at_298_K_and_1_bar_J_per_mol_K": -3}, "in_PBE0-D3(BJ)": {"imaginary_wavenumber_cm⁻¹": 1033, "breaking": [{"bond": "C–H", "length_Å": 1.738, "PBE0_order": 0.29}, {"bond": "C–N", "length_Å": 1.557, "PBE0_order": 0.84}], "forming": [{"bond": "N–H", "length_Å": 1.138, "PBE0_order": 0.56}], "atoms_Å": "C 0.000 0.000 0.000; H 0.298 -0.928 0.484; H 0.864 0.630 -0.201; H -1.363 0.151 -1.068; C -1.139 0.706 0.642; H -1.556 0.268 1.553; H -1.013 1.781 0.794; N -2.231 0.562 -0.457; H -2.646 1.445 -0.755; C -3.239 -0.464 -0.199; H -3.848 -0.207 0.667; H -3.880 -0.592 -1.071; H -2.707 -1.396 -0.007"}}, "forward_rate_at_300_°C": {"log10_per_s_in_100_Pa_of_N2": {"ωB97M-V": -12.1, "PBE0-D3(BJ)": -11.6, "r²SCAN-D4": -11.3, "ωB97M(2)": -12.3, "CCSD(T)": -12.3}, "in_ωB97M-V": {"at_high_pressure": {"log10_per_s": -12.1, "Arrhenius_energy_kJ_per_mol": 277, "log10_of_the_prefactor_per_s": 13.2}, "log10_of_the_share_of_10_Pa_of_this_reactant_that_this_step_alone_would_split_at_equilibrium": 0.0}}}], "these_channels_together": {"conditions": "10 Pa of the vapour in 100 Pa of N2. In ωB97M-V at 300 °C the fastest is CH3CH2NHCH3 → CH3NHCH2 + CH3, which has only a ceiling. It's for single molecules, with no oligomer counted.", "fastest_of_them_at_300_°C": {"ωB97M-V": "CH3CH2NHCH3 → CH3NHCH2 + CH3", "PBE0-D3(BJ)": "CH3CH2NHCH3 → CH3NHCH2 + CH3", "r²SCAN-D4": "CH3CH2NHCH3 → CH3CH2NH + CH3", "ωB97M(2)": "CH3CH2NHCH3 → CH3NH2 + C2H4", "CCSD(T)": "CH3CH2NHCH3 → CH3CH2NH + CH3"}, "log10_of_the_ceiling_on_the_forward_rate_per_s": {"100 °C": {"ωB97M-V": -25.6, "PBE0-D3(BJ)": -24.8, "r²SCAN-D4": -23.6, "ωB97M(2)": -26.0, "CCSD(T)": -25.9}, "200 °C": {"ωB97M-V": -17.3, "PBE0-D3(BJ)": -16.7, "r²SCAN-D4": -14.6, "ωB97M(2)": -17.7, "CCSD(T)": -17.5}, "300 °C": {"ωB97M-V": -11.6, "PBE0-D3(BJ)": -10.9, "r²SCAN-D4": -8.7, "ωB97M(2)": -12.0, "CCSD(T)": -11.6}, "400 °C": {"ωB97M-V": -7.2, "PBE0-D3(BJ)": -6.4, "r²SCAN-D4": -4.6, "ωB97M(2)": -7.6, "CCSD(T)": -7.1}}, "spread_across_methods_in_powers_of_ten": {"100 °C": 2.4, "200 °C": 3.1, "300 °C": 3.3, "400 °C": 3.0}, "°C_at_which_the_ceiling_on_the_forward_rate_reaches_0.01_per_s": {"ωB97M-V": 565, "PBE0-D3(BJ)": 540, "r²SCAN-D4": 485, "ωB97M(2)": 580, "CCSD(T)": 565}, "°C_at_which_CH3CH2NHCH3 → CH3NHCH2 + CH3_alone_would_split_1%_of_10_Pa_of_its_reactant_at_equilibrium": {"ωB97M-V": 760, "PBE0-D3(BJ)": 730, "r²SCAN-D4": 660, "ωB97M(2)": 780, "CCSD(T)": 760}}, "species": [{"species": "CH3CH2NHCH3", "spin_in_ωB97M-V": "singlet", "in_PBE0-D3(BJ)": {"bond_lengths_Å": {"C–H": [1.09, 1.1], "C–C": [1.51], "C–N": [1.45], "N–H": [1.01]}, "dipole_moment_D": 0.91, "highest_filled_level_eV": -6.39, "orbital_gap_eV": 6.26, "zero_point_energy_kJ_per_mol": 317.8, "entropy_at_298_K_J_per_mol_K": 308, "atoms_Å": "C 0.000 0.000 0.000; H 0.716 0.098 0.818; H 0.106 0.881 -0.639; H 0.265 -0.877 -0.592; C -1.413 -0.120 0.528; H -1.494 -1.001 1.173; H -1.648 0.750 1.166; N -2.364 -0.278 -0.552; H -2.247 0.475 -1.217; C -3.735 -0.329 -0.099; H -4.034 0.534 0.519; H -4.408 -0.387 -0.955; H -3.887 -1.230 0.501"}}, {"species": "CH3NHCH2", "spin_in_ωB97M-V": "doublet", "in_PBE0-D3(BJ)": {"bond_lengths_Å": {"C–H": [1.08, 1.09, 1.1], "C–N": [1.38, 1.44], "N–H": [1.01]}, "atoms_Å": "C 0.000 0.000 0.000; H -0.625 0.820 -0.322; H 0.407 0.012 1.002; N 0.753 -0.630 -0.965; H 0.321 -0.675 -1.873; C 1.496 -1.812 -0.607; H 0.852 -2.653 -0.315; H 2.151 -1.583 0.237; H 2.123 -2.123 -1.442"}}, {"species": "CH3", "spin_in_ωB97M-V": "doublet", "in_PBE0-D3(BJ)": {"bond_lengths_Å": {"C–H": [1.08]}, "atoms_Å": "C 0.000 0.000 0.000; H 0.208 0.568 0.894; H -0.318 -1.029 0.076; H 0.110 0.460 -0.970"}}, {"species": "CH3CH2NH", "spin_in_ωB97M-V": "doublet", "in_PBE0-D3(BJ)": {"bond_lengths_Å": {"C–H": [1.09, 1.1], "C–C": [1.51], "C–N": [1.43], "N–H": [1.02]}, "atoms_Å": "C 0.000 0.000 0.000; H 0.166 -0.625 -0.879; H 0.838 0.692 0.095; H -0.904 0.589 -0.162; C -0.134 -0.842 1.251; H -0.957 -1.568 1.141; H 0.763 -1.467 1.395; N -0.353 -0.044 2.418; H -0.433 -0.685 3.212"}}, {"species": "C2H4", "spin_in_ωB97M-V": "singlet", "in_PBE0-D3(BJ)": {"bond_lengths_Å": {"C–H": [1.08], "C–C": [1.32]}, "atoms_Å": "C 0.000 0.000 0.000; H 0.339 -0.491 0.905; H 0.673 0.726 -0.442; C -1.177 -0.274 -0.539; H -1.516 0.216 -1.444; H -1.849 -1.000 -0.097"}}, {"species": "CH3NH2", "spin_in_ωB97M-V": "singlet", "in_PBE0-D3(BJ)": {"bond_lengths_Å": {"C–H": [1.09, 1.1], "C–N": [1.45], "N–H": [1.01]}, "atoms_Å": "C 0.000 0.000 0.000; H 1.076 0.137 0.119; H -0.432 -0.149 0.999; H -0.143 -0.922 -0.567; N -0.548 1.117 -0.752; H -1.544 1.007 -0.885; H -0.416 1.985 -0.251"}}], "relaxed_again_in_plane_waves": {"method": "From the same search, relaxed in rev-vdW-DF2 with the spin held, and with vibrations by finite differences. Its entropy is harmonic, at 1 bar, with softer modes raised to 50 cm⁻¹.", "species": [{"species": "CH3CH2NHCH3", "in_rev-vdW-DF2": {"spin": "singlet", "entropy_at_298_K_J_per_mol_K": 304, "wavenumbers_cm⁻¹_(imaginary_as_negative)": "122 220 264 270 444 731 795 870 1003 1026 1076 1117 1149 1202 1260 1336 1364 1407 1428 1437 1446 1448 1466 1470 2801 2833 2930 2943 2960 3005 3014 3024 3388"}}]}, "run_times": ["search over shapes, conformers and spins, with the learned potential OrbMol-v2, 6 runs (4 to 13 atoms): 13 to 30 s each on 4 vCPUs (AMD EPYC, Intel Xeon).", "rev-vdW-DF2 relaxations and vibrations in plane waves, in the DFT code (13 atoms): 718 s on 8 vCPUs (AMD EPYC).", "single points in four functionals in plane waves, in the DFT code, 8 runs (4 to 13 atoms): 51 to 152 s each on 8 vCPUs (AMD EPYC, Intel Xeon).", "PBE0-D3(BJ) relaxations and vibrations, in the DFT code, 6 runs (4 to 13 atoms): 8 to 59 s each on 4 vCPUs (AMD EPYC).", "single points in four functionals, with PBE0's charges and bond orders, in the DFT code, 7 runs (4 to 13 atoms): 8 to 76 s each on 4 vCPUs (AMD EPYC).", "survey of the ways to fall apart, with the learned potential OrbMol-v2 (13 atoms): 36 s on 4 vCPUs (AMD EPYC).", "CCSD(T) in a triple-zeta basis, and MP2 in a quadruple-zeta one, in the DFT code, 4 runs (9 to 13 atoms): 26 to 44 s each on 8 vCPUs (AMD EPYC).", "CCSD(T) in a triple-zeta basis, and MP2 in a quadruple-zeta one, in the DFT code, 3 runs (4 to 7 atoms): 4 to 8 s each on 4 vCPUs (AMD EPYC).", "search for a saddle point, with the learned potential OrbMol-v2, 3 runs (13 atoms): 84 to 109 s each on 4 vCPUs (AMD EPYC).", "PBE0-D3(BJ) saddle search and vibrations, in the DFT code (13 atoms): 58 s on 4 vCPUs (AMD EPYC)."]}